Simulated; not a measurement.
{"formula": "Rb3PO4", "space_group": "Pnma", "property": "Bader charges", "method": {"name": "r²SCAN, with Bader's analysis of the density", "program": "our DFT code", "known_error": "In our tests on over 100 crystals, our DFT code's and VASP's mean charges of an element differed by 0.01 e in the median, and by about 0.3 e at most, in perchlorates, where our DFT code's match a calculation with all the electrons."}, "notes": ["A Bader charge is not an oxidation state: in a salt it's usually smaller, and in an alloy it also counts how the atoms share the space.", "Our own script averages the atoms' charges, and gives any maximum of the density on a bond between two like atoms of a non-metal or metalloid to those atoms.", "The remaining notes are on the crystal's structure and ground state.", "The gap in r²SCAN is typically 20 to 30% too narrow, by our tests."], "values": {"mean_charges_e": {"Rb": 0.86, "P": 3.83, "O": -1.6}, "mean_basin_volumes_Å3": {"Rb": 25.5, "P": 2.9, "O": 17.6}}, "structure": {"cell": {"a": 11.674, "b": 8.439, "c": 6.188}, "sites": [["Rb", "4c", 0.0716, 0.25, 0.1369], ["Rb", "8d", 0.1438, 0.0076, 0.6913], ["P", "4c", 0.3856, 0.25, 0.7805], ["O", "4c", 0.2722, 0.25, 0.9119], ["O", "4c", 0.4875, 0.25, 0.9427], ["O", "8d", 0.1084, 0.5988, 0.1385]], "relaxed_in": "r²SCAN", "starting_structure": "a calculated one from the Materials Project"}, "ground_state": {"method": "r²SCAN", "program": "our DFT code", "energy_above_hull_meV_per_atom": 0, "magnetic_order": "none"}, "run_times": {"this_property": ["Our DFT code, r²SCAN single point with Bader charges (32 atoms, 72 k-points): 21 s on 16 vCPUs (AMD EPYC)."]}}